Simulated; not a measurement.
{"formula": "BaSe", "space_group": "Fm-3m", "property": "the electronic and static permittivities, Born charges and optical vibrations at Γ", "method": {"name": "a repeat of the dielectric response, starting from the crystal as relaxed in r²SCAN+rVV10", "program": "VASP 6.6.1", "run_in": "r²SCAN+rVV10", "the_first_calculation_was_run_in": "r²SCAN+rVV10", "as_run": ["VASP calculated the response to a field from finite fields, and the vibrations at Γ from displacements in r²SCAN+rVV10, for the crystal as our DFT code relaxed it."], "by_quantity": ["birefringence: r²SCAN+rVV10, of the electrons alone, at long wavelengths; in size", "refractive index: r²SCAN+rVV10, of the electrons alone, at long wavelengths"], "the_first_calculation_in_general": "Perturbation theory gives the electronic permittivity and, except in most magnets, the Born charges. Where it can't take the ground state's functional, another stands in. Harmonic vibrations give the ions' part. Against measurements, r²SCAN's electronic permittivity was typically 5% off (HSE06's 2%), at worst 31% high or 66% low, and the top frequency 3%. Across 120 crystals, r²SCAN's static permittivity was typically 4% off below 20, and 21% above. Our DFT code gives the electrons' response and force constants. A repeat uses VASP. Our own scripts take slopes where runs give only forces or Berry phases, impose symmetry and sum rules, find the modes, and apply Gonze and Lee's formulas.", "caveats": ["VASP's response to a field is on a fixed k-mesh, and unlike our DFT code's has no test of its own error."]}, "notes": ["VASP calculated the response to a field from finite fields, and the vibrations at Γ from displacements in r²SCAN+rVV10, for the crystal as our DFT code relaxed it.", "VASP's response to a field is on a fixed k-mesh, and unlike our DFT code's has no test of its own error. We set its finite fields up to 2.5 times as strong as those from which VASP warns of tunnelling."], "values": {"electronic_permittivity": 4.83, "static_permittivity": 11.8, "refractive_index": 2.197, "birefringence": 0, "lowest_optical_vibration_at_Γ_in_cm⁻¹": 112, "highest_vibration_at_Γ_without_the_longitudinal_shift_in_cm⁻¹": 112, "highest_vibration_at_Γ_with_the_longitudinal_shift_in_cm⁻¹": 175}, "structure": {"cell": {"a": 6.608}, "sites": [["Ba", "4a", 0, 0, 0], ["Se", "4b", 0.5, 0.5, 0.5]], "relaxed_in": "r²SCAN+rVV10", "starting_structure": "a measured one from the Crystallography Open Database"}, "notes_on_the_results": {"notes": ["Electronic permittivity ε∞, with the ions held: 4.83. Well below the gap and above the vibrations, the mean gives a refractive index of 2.197.", "Born charges in e, as means over directions: Ba +2.53, Se −2.53.", "Static permittivity, with the ions free and the cell held: 11.8. The ions' part comes from the vibration at 112 cm⁻¹, whose kinetic energy is 63% Se and 37% Ba.", "Optical vibrations at Γ, without the longitudinal shift, in cm⁻¹: 112* (×3). Those marked * are infrared-active. With the field that a long polar wave brings, the highest frequency in any direction is 175 cm⁻¹."]}, "run_times": {"this_calculation": ["VASP, r²SCAN+rVV10 finite-field permittivity and Born charges with their ground state (2 atoms, 6×6×6 k-mesh): 9.4 min on 16 vCPUs (Intel Xeon).", "VASP, r²SCAN+rVV10 forces in one displaced cell for Γ phonons, 2 runs (2 atoms, 6×6×6 k-mesh): 34 to 37 s each on 16 vCPUs (AMD EPYC).", "Together these used 2.8 vCPU-hours."]}}